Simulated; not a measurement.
{"formula": "Tl2UZrO6", "space_group": "Fm-3m", "property": "refractive index and optical absorption", "method": {"name": "r²SCAN by independent particles, moved to HSE06's gap, without excitons, local fields, phonons or spin–orbit coupling", "program": "dft", "known_error": "In our tests on 54 crystals with direct gaps over 1.2 eV, it missed the refractive index measured below the gap by 3% on average, while Abbe numbers were about a quarter too high, and absorption near the edge was often only half the measured."}, "notes": ["The onsets share the error of HSE06's gap. In our three tests on gaps that end in an empty f level, HSE06 without spin–orbit coupling lay 0 to 1.1 eV above the measured optical gap.", "The remaining notes are on the crystal's structure and ground state.", "Where empty 5f levels set the gap, that in r²SCAN can be far narrower than a hybrid functional's, and we haven't tested it against measurement.", "With spin–orbit coupling a gap in r²SCAN is usually too narrow, so it needn't be nearer the real one than the gap without."], "caution": "Some of these results are doubtful; see the notes after them.", "structure": {"cell": {"a": 8.452}, "sites": [["Tl", "8c", 0.25, 0.25, 0.25], ["U", "4a", 0, 0, 0], ["Zr", "4b", 0.5, 0.5, 0.5], ["O", "24e", 0.2488, 0, 0]], "relaxed_in": "r²SCAN", "starting_structure": "a calculated one from the Alexandria database"}, "values": {"refractive_index_at_long_wavelengths": 2.41, "electronic_permittivity": 5.79, "refractive_index_at_589_nm": 2.58, "abbe_number": null, "onset_of_direct_absorption_at_1_per_μm_eV": 2.29, "onset_above_band_gap_eV": 0.22, "onset_of_direct_absorption_at_10_per_μm_eV": 2.84, "direct_absorption_at_589_nm_per_μm": 0.081, "efficiency_of_an_ideal_solar_cell_0.5_μm_thick_by_direct_absorption_percent": 15.7}, "ground_state": {"method": "r²SCAN", "program": "dft", "energy_above_hull_meV_per_atom": 51, "magnetic_order": "none"}, "notes_on_the_results": {"notes": ["Every transition is moved up by 1.15 eV, which makes the least direct gap 2.07 eV, as in HSE06. That is also its band gap.", "The transition across r²SCAN's least direct gap, at X, is forbidden or nearly so: its Kane energy 2|p|²/m is under 0.01 eV. The first transition at that point whose mean Kane energy is 1 eV or more lies 2.62 eV higher.", "Up to 9 eV, the mean ε₂, smoothed by 0.1 eV, has peaks of 1.7 at 2.9 eV, 4.7 at 4.3 eV and 10 at 7.5 eV.", "Light of 589 nm lies above the direct gap, so the index there is the real part of a complex one, which we haven't tested and which can change fast with the wavelength. The index rises by 0.1716 from 656 to 486 nm, for an Abbe number of 9.2, which doesn't count, since the crystal absorbs at or near those wavelengths.", "Sunlight (AM1.5G) offers 13.0 mA/cm² above the band gap of 2.07 eV, of which a film 500 nm thick on a mirror, with no reflection at its front, absorbs 9.6. With only the radiative loss of a perfect absorber with that gap, a film's efficiency would be 15.7%. That is as uncertain as the absorption near the edge.", "The shift exceeds the gap that it corrects, so the strength of the absorption near the edge is uncertain. With an empty 5f shell, the real absorption can begin far under HSE06's gap. UO₃'s begins about 1 eV under it (Wei et al., Chem. Sci. 16, 6744, 2025), and uranyl salts absorb from 2.5 eV (Skrodzki et al., Sci. Rep. 8, 11629, 2018), though our HSE06 gives UO₂F₂ a gap of 5.0 eV. If p, d or f levels of Tl and uranium form a band edge, spin–orbit coupling mixes them, which can brighten a weak or forbidden transition, though not one that parity forbids. r²SCAN misplaces the f levels of uranium, so the transitions from or to them are unreliable.", "Spin–orbit coupling, which is left out, narrows the least direct gap by 0.15 eV, and may move the onsets by as much."]}, "run_times": {"this_property": ["HSE06 single point with band energies (10 atoms, 5×5×5 k-mesh, bands at 3 k-points): 62 s on 16 vCPUs (Intel Xeon).", "r²SCAN single point with independent-particle optics (10 atoms, 5×5×5 k-mesh, 94 bands, k·p interpolation between the k-points): 21 s on 4 vCPUs (Intel Xeon).", "r²SCAN single point with independent-particle optics (10 atoms, 5×5×5 k-mesh, 1 k-point for the optics, 31 empty bands): 8 s on 4 vCPUs (Intel Xeon).", "Together these used 18 vCPU-minutes."]}}